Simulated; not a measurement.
{"formula": "MgMnIr4Ga2", "space_group": "P4/mmm", "property": "plasma frequency and Fermi velocity", "method": {"name": "r²SCAN", "program": "The DFT code and BoltzTraP2 26.3.1", "known_error": "In our tests on 28 metals, its plasma frequencies missed the measured ones by 13% in the median and were mostly too high, most of all in the magnets Fe and FeSn, at 1.7 and 2.6 times the measured."}, "notes": ["BoltzTraP2 interpolated the bands from 1024 irreducible k-points. The sums over the Fermi surface are at 300 K, without spin–orbit coupling, averaged over magnetic domains. The plasma frequency is Drude's, unscreened. All electrons are taken to have one mean free path λ, which isn't calculated. Correlations that make electrons heavier are left out.", "These are the figures of the magnetic order that is given, and can change much with that order.", "The remaining notes are on the crystal's structure and ground state.", "r²SCAN can give a metal moments that are too large, or that the real one lacks, and can choose the wrong order."], "structure": {"cell": {"a": 4.285, "c": 6.06}, "sites": [["Mg", "1a", 0, 0, 0], ["Mn", "1d", 0.5, 0.5, 0.5], ["Ir", "4i", 0, 0.5, 0.255], ["Ga", "1b", 0, 0, 0.5], ["Ga", "1c", 0.5, 0.5, 0]], "relaxed_in": "r²SCAN", "starting_structure": "a calculated one from the Open Quantum Materials Database"}, "values": {"plasma_frequency_eV": 4.16, "rms_fermi_velocity_1e5_m_per_s": 4.95, "resistivity_times_mean_free_path_1e-16_ohm_m2": 15.1, "lowest_plasma_frequency_eV": 4.04, "highest_plasma_frequency_eV": 4.22, "resistivity_times_mean_free_path_along_best_axis_1e-16_ohm_m2": 15.0, "resistivity_times_mean_free_path_along_worst_axis_1e-16_ohm_m2": 15.3}, "ground_state": {"method": "r²SCAN", "program": "dft", "energy_above_hull_meV_per_atom": 0, "magnetic_order": "antiferromagnetic"}, "notes_on_the_results": {"notes": ["The plasma frequency is 4.22 eV in the ab plane and 4.04 along c, with a root mean square of 4.16. On their own k-mesh, these sums have 0.38 states per eV and atom at the Fermi level.", "The resistivity times λ is 15.0 × 10⁻¹⁶ Ω m² in the ab plane and 15.3 along c, with a harmonic mean of 15.1."]}, "run_times": {"this_property": ["r²SCAN single point with band energies, 9 runs (16 atoms, 384 k-points, spin-polarised): from 27 s (bands at 64 k-points) to 74 s (bands at 432 k-points) on 16 vCPUs (AMD EPYC), summing to 9.0 min.", "BoltzTraP2, band interpolation and Boltzmann transport, 4 runs (16 atoms, 12 bands): from 6 s (64 irreducible k-points) to 16 s (1,024 irreducible k-points) on 4 vCPUs (AMD EPYC), summing to 40 s.", "Together these used 2.4 vCPU-hours."]}}